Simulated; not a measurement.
{"formula": "Pr2CoTiO6", "space_group": "P2_1/c", "property": "infrared spectrum", "method": {"name": "r²SCAN+U (U = 2.3 eV on Co and 1.4 eV on Ti), from the harmonic vibrations at Γ and the Born charges, with those charges from Berry phases, and with the electronic permittivity in HSE06", "program": "our DFT code", "known_error": "In our tests of r²SCAN on 200 measured infrared and Raman lines of 41 crystals, half of the frequencies were within 1.6% and nine in ten within 7%, soft ones worst, but no intensity was compared with a measurement; none of those tests used our PAW files with 4f in the core or was on a magnet."}, "notes": ["In our tests HSE06's electronic permittivity was 5% below the measured one in MnO, and 7 to 25% below PBEsol+U's in four oxides.", "By symmetry, the optical modes are 12Ag + 12Bg, seen in Raman spectra alone; and 17Au + 16Bu, seen in infrared spectra alone.", "Only a few kinds of bond are examined in naming a mode's motion, so it may also stretch others.", "The lines are at their harmonic, transverse frequencies. Stability away from Γ wasn't calculated. Intensities are areas, averaged over directions and for a mole of the formula as it's written. A relative one has the largest as 100, and is null where symmetry forbids the line. Brackets give the direction of the field that is absorbed. Only the main shares of the kinetic energy are given.", "The remaining notes are on the crystal's structure and ground state.", "Pr is calculated as trivalent, with its 4f electrons held in the core, so their moment and levels are left out. Its PAW file is pslibrary's, regenerated with an added f projector that was set by agreement with VASP.", "Pr's filled 4f level can really lie above the anions' bands, and narrow the gap greatly.", "In our tests on oxides, the gap in r²SCAN with a U missed measured ones by 0.5 eV on average, and was about as often too wide as too narrow.", "r²SCAN+U can choose the wrong magnetic order, or give one to a crystal that really has none."], "caution": "Some of these results are doubtful; see the notes after them.", "values": {"infrared_active_lines": 33, "strongest_line_cm-1": 379, "its_intensity_km_per_mol": 1368, "total_intensity_km_per_mol": 11291, "highest_polar_longitudinal_frequency_cm-1": 681, "lines": [{"frequency_cm-1": 88, "symmetry": "Au (∥ b)", "relative_intensity": 0, "raman_active": false, "kinetic_energy": "Pr 86%"}, {"frequency_cm-1": 105, "symmetry": "Au (∥ b)", "relative_intensity": 0, "raman_active": false, "kinetic_energy": "Pr 83%"}, {"frequency_cm-1": 105, "symmetry": "Ag", "relative_intensity": null, "raman_active": true, "kinetic_energy": "Pr 93%"}, {"frequency_cm-1": 108, "symmetry": "Bg", "relative_intensity": null, "raman_active": true, "kinetic_energy": "Pr 96%"}, {"frequency_cm-1": 111, "symmetry": "Bu (⊥ b)", "relative_intensity": 0, "raman_active": false, "kinetic_energy": "Pr 82%"}, {"frequency_cm-1": 139, "symmetry": "Ag", "relative_intensity": null, "raman_active": true, "kinetic_energy": "Pr 88%"}, {"frequency_cm-1": 142, "symmetry": "Ag", "relative_intensity": null, "raman_active": true, "kinetic_energy": "Pr 95%"}, {"frequency_cm-1": 155, "symmetry": "Bg", "relative_intensity": null, "raman_active": true, "kinetic_energy": "Pr 97%"}, {"frequency_cm-1": 163, "symmetry": "Bu (⊥ b)", "relative_intensity": 4, "raman_active": false, "kinetic_energy": "Co 64%, Ti 17%"}, {"frequency_cm-1": 166, "symmetry": "Bg", "relative_intensity": null, "raman_active": true, "kinetic_energy": "Pr 90%"}, {"frequency_cm-1": 167, "symmetry": "Au (∥ b)", "relative_intensity": 0, "raman_active": false, "kinetic_energy": "Co 58%, O 21%"}, {"frequency_cm-1": 173, "symmetry": "Bu (⊥ b)", "relative_intensity": 33, "raman_active": false, "kinetic_energy": "Pr 36%, O 31%, Co 22%"}, {"frequency_cm-1": 174, "symmetry": "Bu (⊥ b)", "relative_intensity": 28, "raman_active": false, "kinetic_energy": "O 32%, Co 32%, Pr 28%"}, {"frequency_cm-1": 183, "symmetry": "Au (∥ b)", "relative_intensity": 9, "raman_active": false, "kinetic_energy": "Co 52%, Pr 31%"}, {"frequency_cm-1": 193, "symmetry": "Au (∥ b)", "relative_intensity": 12, "raman_active": false, "kinetic_energy": "Co 62%, Ti 15%"}, {"frequency_cm-1": 207, "symmetry": "Bg", "relative_intensity": null, "raman_active": true, "kinetic_energy": "O 96%"}, {"frequency_cm-1": 226, "symmetry": "Ag", "relative_intensity": null, "raman_active": true, "kinetic_energy": "O 81%, Pr 19%"}, {"frequency_cm-1": 237, "symmetry": "Au (∥ b)", "relative_intensity": 56, "raman_active": false, "kinetic_energy": "O 60%, Ti 27%"}, {"frequency_cm-1": 245, "symmetry": "Bg", "relative_intensity": null, "raman_active": true, "kinetic_energy": "O 98%"}, {"frequency_cm-1": 249, "symmetry": "Bu (⊥ b)", "relative_intensity": 81, "raman_active": false, "kinetic_energy": "Co 50%, O 48%"}, {"frequency_cm-1": 252, "symmetry": "Au (∥ b)", "relative_intensity": 0, "raman_active": false, "kinetic_energy": "O 66%, Co 25%"}, {"frequency_cm-1": 257, "symmetry": "Bu (⊥ b)", "relative_intensity": 18, "raman_active": false, "kinetic_energy": "O 50%, Co 32%"}, {"frequency_cm-1": 263, "symmetry": "Au (∥ b)", "relative_intensity": 61, "raman_active": false, "kinetic_energy": "Co 47%, O 43%"}, {"frequency_cm-1": 264, "symmetry": "Bu (⊥ b)", "relative_intensity": 46, "raman_active": false, "kinetic_energy": "Co 47%, O 32%, Ti 19%"}, {"frequency_cm-1": 280, "symmetry": "Ag", "relative_intensity": null, "raman_active": true, "kinetic_energy": "O 98%"}, {"frequency_cm-1": 298, "symmetry": "Au (∥ b)", "relative_intensity": 0, "raman_active": false, "kinetic_energy": "O 69%, Ti 22%"}, {"frequency_cm-1": 307, "symmetry": "Bg", "relative_intensity": null, "raman_active": true, "kinetic_energy": "O 93%"}, {"frequency_cm-1": 314, "symmetry": "Bu (⊥ b)", "relative_intensity": 22, "raman_active": false, "kinetic_energy": "O 91%"}, {"frequency_cm-1": 315, "symmetry": "Au (∥ b)", "relative_intensity": 5, "raman_active": false, "kinetic_energy": "O 73%, Ti 16%"}, {"frequency_cm-1": 325, "symmetry": "Ag", "relative_intensity": null, "raman_active": true, "kinetic_energy": "O 98%"}, {"frequency_cm-1": 331, "symmetry": "Bu (⊥ b)", "relative_intensity": 5, "raman_active": false, "kinetic_energy": "O 52%, Ti 39%"}, {"frequency_cm-1": 353, "symmetry": "Au (∥ b)", "relative_intensity": 6, "raman_active": false, "kinetic_energy": "O 65%, Ti 27%"}, {"frequency_cm-1": 356, "symmetry": "Bu (⊥ b)", "relative_intensity": 78, "raman_active": false, "kinetic_energy": "O 59%, Ti 35%"}, {"frequency_cm-1": 360, "symmetry": "Au (∥ b)", "relative_intensity": 71, "raman_active": false, "kinetic_energy": "Ti 62%, O 32%"}, {"frequency_cm-1": 372, "symmetry": "Ag", "relative_intensity": null, "raman_active": true, "kinetic_energy": "O 99%"}, {"frequency_cm-1": 372, "symmetry": "Bu (⊥ b)", "relative_intensity": 55, "raman_active": false, "kinetic_energy": "Ti 65%, O 26%"}, {"frequency_cm-1": 379, "symmetry": "Bu (⊥ b)", "relative_intensity": 100, "raman_active": false, "kinetic_energy": "O 61%, Ti 37%"}, {"frequency_cm-1": 389, "symmetry": "Bg", "relative_intensity": null, "raman_active": true, "kinetic_energy": "O 98%"}, {"frequency_cm-1": 422, "symmetry": "Au (∥ b)", "relative_intensity": 30, "raman_active": false, "kinetic_energy": "O 61%, Ti 33%"}, {"frequency_cm-1": 426, "symmetry": "Ag", "relative_intensity": null, "raman_active": true, "kinetic_energy": "O 100%", "motion": "stretches Co–O"}, {"frequency_cm-1": 445, "symmetry": "Bg", "relative_intensity": null, "raman_active": true, "kinetic_energy": "O 100%", "motion": "stretches Co–O and Ti–O"}, {"frequency_cm-1": 447, "symmetry": "Ag", "relative_intensity": null, "raman_active": true, "kinetic_energy": "O 100%"}, {"frequency_cm-1": 453, "symmetry": "Bg", "relative_intensity": null, "raman_active": true, "kinetic_energy": "O 99%"}, {"frequency_cm-1": 459, "symmetry": "Ag", "relative_intensity": null, "raman_active": true, "kinetic_energy": "O 100%", "motion": "stretches Ti–O and Co–O"}, {"frequency_cm-1": 460, "symmetry": "Bu (⊥ b)", "relative_intensity": 2, "raman_active": false, "kinetic_energy": "O 81%, Ti 15%"}, {"frequency_cm-1": 466, "symmetry": "Ag", "relative_intensity": null, "raman_active": true, "kinetic_energy": "O 100%"}, {"frequency_cm-1": 474, "symmetry": "Au (∥ b)", "relative_intensity": 2, "raman_active": false, "kinetic_energy": "O 95%", "motion": "stretches Co–O"}, {"frequency_cm-1": 487, "symmetry": "Bu (⊥ b)", "relative_intensity": 0, "raman_active": false, "kinetic_energy": "O 96%", "motion": "stretches Ti–O and Co–O"}, {"frequency_cm-1": 503, "symmetry": "Au (∥ b)", "relative_intensity": 17, "raman_active": false, "kinetic_energy": "O 96%", "motion": "stretches Ti–O and Co–O"}, {"frequency_cm-1": 510, "symmetry": "Au (∥ b)", "relative_intensity": 10, "raman_active": false, "kinetic_energy": "O 96%", "motion": "stretches Ti–O and Co–O"}, {"frequency_cm-1": 511, "symmetry": "Bg", "relative_intensity": null, "raman_active": true, "kinetic_energy": "O 100%"}, {"frequency_cm-1": 519, "symmetry": "Bu (⊥ b)", "relative_intensity": 45, "raman_active": false, "kinetic_energy": "O 95%", "motion": "stretches Ti–O and Co–O"}, {"frequency_cm-1": 529, "symmetry": "Bu (⊥ b)", "relative_intensity": 25, "raman_active": false, "kinetic_energy": "O 96%", "motion": "stretches Ti–O and Co–O"}, {"frequency_cm-1": 553, "symmetry": "Au (∥ b)", "relative_intensity": 0, "raman_active": false, "kinetic_energy": "O 72%, Ti 27%", "motion": "stretches Ti–O"}, {"frequency_cm-1": 617, "symmetry": "Bg", "relative_intensity": null, "raman_active": true, "kinetic_energy": "O 98%", "motion": "stretches Co–O and Ti–O"}, {"frequency_cm-1": 678, "symmetry": "Bg", "relative_intensity": null, "raman_active": true, "kinetic_energy": "O 99%", "motion": "stretches Ti–O and Co–O"}, {"frequency_cm-1": 697, "symmetry": "Ag", "relative_intensity": null, "raman_active": true, "kinetic_energy": "O 100%", "motion": "stretches Ti–O and Co–O"}]}, "structure": {"cell": {"a": 5.504, "b": 5.671, "c": 9.573, "beta": 125.03}, "sites": [["Pr", "4e", 0.2369, 0.0529, 0.7493], ["Co", "2a", 0, 0, 0], ["Ti", "2d", 0.5, 0, 0.5], ["O", "4e", 0.1707, 0.1983, 0.4555], ["O", "4e", 0.2554, 0.7163, 0.4516], ["O", "4e", 0.3459, 0.0251, 0.2583]], "relaxed_in": "r²SCAN+U (U = 2.3 eV on Co and 1.4 eV on Ti)", "starting_structure": "a calculated one from the Open Quantum Materials Database"}, "ground_state": {"method": "r²SCAN+U", "program": "our DFT code", "energy_above_hull_meV_per_atom": 0, "magnetic_order_without_4f_moments": "antiferromagnetic"}, "notes_on_the_results": {"notes": ["The second strongest line, at 249 cm⁻¹, is 81% as strong as the strongest, so a small error could make them change places.", "The Born charges, as means over directions and each element's atoms, are 4.12 for Pr, 2.38 for Co, 5.51 for Ti and −2.69 for O. A line's dipole needn't follow from the mean Born charges, since their principal values run from −3.79 to −1.91 for O."]}, "run_times": {"this_property": ["Our DFT code, r²SCAN+U finite-difference Γ-point phonons with their ground state (40 atoms, 32 k-points, spin-polarised): 3.0 h on 16 vCPUs (AMD EPYC).", "Our DFT code, r²SCAN+U single point with Berry-phase polarisation, 31 runs (40 atoms, 45 k-points, spin-polarised): 31 s to 2.0 min each on 16 vCPUs, summing to 50 min.", "Our DFT code, HSE06 single point (40 atoms, 12 k-points, spin-polarised): 26 min on 16 vCPUs (AMD EPYC).", "Our DFT code, HSE06 DFPT permittivity and Born charges with their ground state (40 atoms, 12 k-points, spin-polarised): 34 min on 32 vCPUs (AMD EPYC).", "Together these used 86 vCPU-hours."]}}